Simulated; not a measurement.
{"series": "Zn adatoms at steps of Co", "what_changes": "the step", "about": "These values are gathered from the members' own records, and the series may have further members that aren't given here. A pair of members is compared in the methods that have both. The methods disagree on it if two put it in opposite orders, each by more than any stated margin, and it's otherwise too close to tell if one is within that margin. Signs are counted likewise. A percentage is null where the mean size is within the margin. Agreement between methods doesn't show that they're right.", "quantities": [{"quantity": "barrier for hopping along the step's foot, in eV", "methods_and_checks": ["Plane-wave PAW in the DFT code. Sites and paths were searched on a learned potential that was corrected to each member's first method, and were converged in every semilocal one, while any hybrid's values are single points. The steps lie only four to six rows apart, and wider terraces weren't tried. That, the slab's thinness and its k-mesh can each move a small value by a large part of itself. A barrier for hopping is the highest saddle on the lowest route that was found from the adatom's lowest site to a copy of it, less that site's energy. Against 5 measured barriers along steps, r²SCAN+rVV10's median error is 35% (0.27 eV), and against 10 measured Ehrlich–Schwoebel barriers it is 0.15 eV (120% of their mean size), with 0.68 eV the worst. PBEsol's are 39% and 136%, and RPBE's 30% and 98%. Always guessing the median measured value would err by 18% and 0.05 eV (44%), so both miss our marks. It was noticed afterwards that one measured descent probably counts from a trap at the step's brink. Counted so, r²SCAN+rVV10's median error falls to 0.10 eV (85%), which still misses. Real steps have kinks, at which descent can be easier."], "members": [{"member": "a B step (with a triangular microfacet) of Co(0001)", "RPBE": 0.233, "r²SCAN+rVV10": 0.226}, {"member": "a B step (with a triangular microfacet) of fcc Co(111)", "RPBE": 0.243, "r²SCAN+rVV10": 0.287}, {"member": "a close-packed step of fcc Co(100)", "RPBE": 0.231, "r²SCAN+rVV10": 0.346}, {"member": "an A step (with a square microfacet) of Co(0001)", "RPBE": 0.204, "r²SCAN+rVV10": 0.155}, {"member": "an A step (with a square microfacet) of fcc Co(111)", "RPBE": 0.216, "r²SCAN+rVV10": 0.271}], "agreement": {"margin": 0.02, "r²SCAN+rVV10 against RPBE": {"on_each_member's_sign": {"agree": 5, "disagree": 0}, "on_each_pair's_order": {"agree": 3, "disagree": 0, "too_close_to_tell": 7}, "mean_difference": 0.0316, "mean_absolute_difference_as_percent_of_the_mean_size": 24.0, "mean_absolute_difference_in_changes_between_members_as_percent_of_their_mean_size": null}}}, {"quantity": "Ehrlich–Schwoebel barrier, by a hop, in eV", "methods_and_checks": ["Plane-wave PAW in the DFT code. Sites and paths were searched on a learned potential that was corrected to each member's first method, and were converged in every semilocal one, while any hybrid's values are single points. The steps lie only four to six rows apart, and wider terraces weren't tried. That, the slab's thinness and its k-mesh can each move a small value by a large part of itself. An Ehrlich–Schwoebel barrier is the descent's saddle less that of the terrace's hop. Against 5 measured barriers along steps, r²SCAN+rVV10's median error is 35% (0.27 eV), and against 10 measured Ehrlich–Schwoebel barriers it is 0.15 eV (120% of their mean size), with 0.68 eV the worst. PBEsol's are 39% and 136%, and RPBE's 30% and 98%. Always guessing the median measured value would err by 18% and 0.05 eV (44%), so both miss our marks. It was noticed afterwards that one measured descent probably counts from a trap at the step's brink. Counted so, r²SCAN+rVV10's median error falls to 0.10 eV (85%), which still misses. Real steps have kinks, at which descent can be easier."], "members": [{"member": "a B step (with a triangular microfacet) of Co(0001)", "RPBE": 0.237, "r²SCAN+rVV10": 0.374}, {"member": "a B step (with a triangular microfacet) of fcc Co(111)", "RPBE": 0.24, "r²SCAN+rVV10": 0.41}, {"member": "a close-packed step of fcc Co(100)", "RPBE": 0.115, "r²SCAN+rVV10": 0.09}, {"member": "an A step (with a square microfacet) of Co(0001)", "RPBE": 0.207, "r²SCAN+rVV10": 0.42}, {"member": "an A step (with a square microfacet) of fcc Co(111)", "RPBE": 0.24, "r²SCAN+rVV10": 0.511}], "agreement": {"margin": 0.02, "r²SCAN+rVV10 against RPBE": {"on_each_member's_sign": {"agree": 5, "disagree": 0}, "on_each_pair's_order": {"agree": 5, "disagree": 1, "too_close_to_tell": 4}, "mean_difference": 0.153, "mean_absolute_difference_as_percent_of_the_mean_size": 78.5, "mean_absolute_difference_in_changes_between_members_as_percent_of_their_mean_size": 236.0}}}, {"quantity": "Ehrlich–Schwoebel barrier, by exchange, in eV", "methods_and_checks": ["Plane-wave PAW in the DFT code. Sites and paths were searched on a learned potential that was corrected to each member's first method, and were converged in every semilocal one, while any hybrid's values are single points. The steps lie only four to six rows apart, and wider terraces weren't tried. That, the slab's thinness and its k-mesh can each move a small value by a large part of itself. An Ehrlich–Schwoebel barrier is the descent's saddle less that of the terrace's hop. Against 5 measured barriers along steps, r²SCAN+rVV10's median error is 35% (0.27 eV), and against 10 measured Ehrlich–Schwoebel barriers it is 0.15 eV (120% of their mean size), with 0.68 eV the worst. PBEsol's are 39% and 136%, and RPBE's 30% and 98%. Always guessing the median measured value would err by 18% and 0.05 eV (44%), so both miss our marks. It was noticed afterwards that one measured descent probably counts from a trap at the step's brink. Counted so, r²SCAN+rVV10's median error falls to 0.10 eV (85%), which still misses. Real steps have kinks, at which descent can be easier."], "members": [{"member": "a B step (with a triangular microfacet) of Co(0001)", "RPBE": 0.464, "r²SCAN+rVV10": 0.194}, {"member": "a B step (with a triangular microfacet) of fcc Co(111)", "RPBE": 0.417, "r²SCAN+rVV10": 0.326}, {"member": "a close-packed step of fcc Co(100)", "RPBE": 0.663, "r²SCAN+rVV10": 0.468}, {"member": "an A step (with a square microfacet) of Co(0001)", "RPBE": 0.634, "r²SCAN+rVV10": 0.441}, {"member": "an A step (with a square microfacet) of fcc Co(111)", "RPBE": 0.566, "r²SCAN+rVV10": 0.558}], "agreement": {"margin": 0.02, "r²SCAN+rVV10 against RPBE": {"on_each_member's_sign": {"agree": 5, "disagree": 0}, "on_each_pair's_order": {"agree": 7, "disagree": 3}, "mean_difference": -0.151, "mean_absolute_difference_as_percent_of_the_mean_size": 27.6, "mean_absolute_difference_in_changes_between_members_as_percent_of_their_mean_size": 94.9}}}, {"quantity": "energy at the step's foot, from the terrace, in eV", "methods_and_checks": ["Plane-wave PAW in the DFT code. Sites and paths were searched on a learned potential that was corrected to each member's first method, and were converged in every semilocal one, while any hybrid's values are single points. The steps lie only four to six rows apart, and wider terraces weren't tried. That, the slab's thinness and its k-mesh can each move a small value by a large part of itself. It is negative where the step's foot binds the adatom more strongly than the terrace does. It wasn't checked against measurements."], "members": [{"member": "a B step (with a triangular microfacet) of Co(0001)", "RPBE": -0.262, "r²SCAN+rVV10": -0.391}, {"member": "a B step (with a triangular microfacet) of fcc Co(111)", "RPBE": -0.273, "r²SCAN+rVV10": -0.464}, {"member": "a close-packed step of fcc Co(100)", "RPBE": -0.333, "r²SCAN+rVV10": -0.611}, {"member": "an A step (with a square microfacet) of Co(0001)", "RPBE": -0.393, "r²SCAN+rVV10": -0.416}, {"member": "an A step (with a square microfacet) of fcc Co(111)", "RPBE": -0.42, "r²SCAN+rVV10": -0.399}], "agreement": {"margin": 0.02, "r²SCAN+rVV10 against RPBE": {"on_each_member's_sign": {"agree": 5, "disagree": 0}, "on_each_pair's_order": {"agree": 3, "disagree": 4, "too_close_to_tell": 3}, "mean_difference": -0.12, "mean_absolute_difference_as_percent_of_the_mean_size": 38.2, "mean_absolute_difference_in_changes_between_members_as_percent_of_their_mean_size": 175.7}}}, {"quantity": "adsorption energy at the step's foot, in eV", "methods_and_checks": ["Plane-wave PAW in the DFT code. Sites and paths were searched on a learned potential that was corrected to each member's first method, and were converged in every semilocal one, while any hybrid's values are single points. The steps lie only four to six rows apart, and wider terraces weren't tried. That, the slab's thinness and its k-mesh can each move a small value by a large part of itself. An adsorption energy is from the clean slab and the free atom, and is negative where the atom binds. Against 26 measured adsorption energies of metal atoms, nearly all on metals, r²SCAN+rVV10's median error is 26% (0.53 eV; always guessing the measured median gives 15%), and it binds too strongly in 21. That misses our mark of 10%."], "members": [{"member": "a B step (with a triangular microfacet) of Co(0001)", "RPBE": -1.249, "r²SCAN+rVV10": -2.157}, {"member": "a B step (with a triangular microfacet) of fcc Co(111)", "RPBE": -1.268, "r²SCAN+rVV10": -2.315}, {"member": "a close-packed step of fcc Co(100)", "RPBE": -1.397, "r²SCAN+rVV10": -2.308}, {"member": "an A step (with a square microfacet) of Co(0001)", "RPBE": -1.34, "r²SCAN+rVV10": -2.149}, {"member": "an A step (with a square microfacet) of fcc Co(111)", "RPBE": -1.406, "r²SCAN+rVV10": -2.203}], "agreement": {"margin": 0.02, "r²SCAN+rVV10 against RPBE": {"on_each_member's_sign": {"agree": 5, "disagree": 0}, "on_each_pair's_order": {"agree": 4, "disagree": 2, "too_close_to_tell": 4}, "mean_difference": -0.894, "mean_absolute_difference_as_percent_of_the_mean_size": 67.1, "mean_absolute_difference_in_changes_between_members_as_percent_of_their_mean_size": 135.9}}}]}